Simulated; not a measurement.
{"material": "amorphous In₅₁Ga₃₉Zn₁₀ oxide", "family": "amorphous oxide semiconductors", "design": {"base": "In", "second": "Zn", "second_percent": 10, "third": "Ga", "third_percent": 39, "fourth": null, "fourth_percent": 0}, "nominal_atomic_percent": {"Ga": 15.92, "In": 20.82, "O": 59.18, "Zn": 4.08}, "method": "One cell of this glass, which learned potentials quenched from the melt and DFT then relaxed. One cell's values scatter about the glass's. Springs kept the hot anions from pairing. So fast a quench leaves more disorder than a real glass has, and the composition may really crystallise or unmix. VASP then calculated the cells in r²SCAN+rVV10 at one k-point, without spin. A cell counts as relaxed if no force is over 0.15 eV/Å. A learned potential proposes how the ions follow a strain or a field, and directions in which it slides are pinned. That can leave one cell's modulus a fifth too high. The moduli are Voigt's averages, an upper bound. Neighbours are counted within 1.32 times the cation's usual distance to its three nearest anions, and their means are over the cations. The mean bond length averages each kind of bond's median. The formation energy is from the elements' crystals and molecules, whose runs had their own cutoff and k-meshes, with no correction. The electrons' responses are plain r²SCAN's. The spectrum is of independent electrons on a finer mesh, with the empty bands raised by HSE06's shift. Tauc's line is fitted where α is 30,000 to 200,000 per cm, and no gap is given where it ends well below the cells' lowest transitions. The index is at 633 nm, from ε∞ in a finite field, with that spectrum's dispersion.", "check_against_measurements": {"summary": "Against measurements on dense films and bulk glasses of oxides and oxynitrides, this method's mean error, and its root-mean-square error in a change, were: density 1% low and 5% (45 cases); Young's modulus 18% low and 21% (29 cases); index 1% high and 3% (34 cases); dielectric constant κ 3% low and 37% (76 cases); Tauc gap 13% low and 23% (31 cases, and 1 with no value). Over amorphous materials of all sorts, they were 1% high and 2% for 50 bond lengths, and 1% high and 13% for 53 coordination numbers. No formation energy or thermal conductivity was compared.", "properties": {"density": {"bar": "met", "least_change_taken_as_resolved": "12%"}, "Young's modulus": {"bar": "missed, with an error in a change of 21% (23% among films), against a bar of 11% and 64% for predicting no change", "least_change_taken_as_resolved": "26%"}, "refractive index": {"bar": "missed, with an error in a change of 4.1% among films, against a bar of 3.5% and 19% for predicting no change", "least_change_taken_as_resolved": "7%"}, "dielectric constant κ": {"bar": "missed, with an error in a change of 37% (45% among films), against a bar of 15% and 90% for predicting no change", "least_change_taken_as_resolved": "57%"}, "mean bond length": {"bar": "missed, with an error in a change of 2.7% among films, against a bar of 2% and 22% for predicting no change", "least_change_taken_as_resolved": "4%"}, "mean coordination number": {"bar": "missed, with an error in a change of 13% (15% among films), against a bar of 10% and 69% for predicting no change", "least_change_taken_as_resolved": "17%"}}}, "atoms_in_the_cell": {"Ga": 16, "In": 20, "O": 58, "Zn": 4}, "density_g_per_cm3": 6.119, "youngs_modulus_gpa": 101.639, "mean_coordination": 4.975, "mean_bond_length_angstrom": 2.039, "formation_energy_ev_per_atom": -1.852, "bulk_modulus_gpa": 87.971, "shear_modulus_gpa": 38.869, "failures": [], "structure_from_the_learned_potential": {"cubic_cell_side_angstrom": 10.797, "positions_angstrom": {"Ga": [[2.01, 10.319, 1.765], [9.132, 5.484, 3.116], [4.804, 10.683, 2.325], [4.019, 2.691, 1.916], [5.98, 6.449, 8.79], [2.498, 4.387, 10.64], [10.518, 0.943, 7.177], [8.446, 6.614, 7.509], [1.443, 7.9, 10.779], [3.921, 4.57, 4.258], [3.323, 4.694, 7.523], [6.317, 5.296, 5.466], [1.324, 6.041, 2.162], [4.934, 10.139, 5.467], [7.493, 1.513, 6.215], [0.803, 2.592, 9.292]], "In": [[9.259, 6.679, 10.723], [1.067, 5.833, 5.289], [4.664, 8.273, 0.238], [6.467, 5.477, 1.362], [7.548, 8.946, 1.855], [10.092, 3.214, 1.113], [4.011, 1.534, 7.412], [6.196, 9.962, 8.361], [8.603, 3.235, 9.086], [2.391, 10.439, 9.276], [9.533, 10.544, 10.304], [6.777, 1.075, 0.3], [0.219, 8.479, 7.587], [1.125, 2.428, 4.046], [9.287, 3.858, 5.97], [3.481, 7.88, 7.053], [1.855, 10.216, 5.346], [10.599, 8.584, 3.424], [6.739, 3.116, 3.419], [4.192, 7.725, 3.452]], "O": [[5.844, 10.016, 0.909], [8.049, 1.92, 4.477], [4.233, 6.219, 7.987], [10.722, 10.431, 8.51], [8.255, 6.665, 1.867], [8.114, 4.034, 2.053], [9.902, 1.874, 10.226], [9.876, 4.658, 10.087], [2.884, 3.26, 3.301], [2.954, 8.403, 9.86], [1.114, 10.016, 0.182], [1.093, 10.221, 3.304], [5.338, 8.897, 6.772], [2.018, 1.511, 8.438], [5.525, 9.788, 3.755], [0.18, 7.337, 9.508], [8.908, 8.707, 0.266], [8.707, 9.515, 3.648], [2.273, 6.048, 0.552], [10.66, 4.963, 2.1], [8.37, 0.297, 1.408], [7.875, 6.21, 9.225], [3.436, 9.045, 1.904], [5.69, 7.437, 1.895], [5.67, 1.67, 2.161], [1.25, 3.096, 0.226], [9.874, 5.535, 7.101], [5.918, 8.186, 9.419], [5.131, 4.303, 2.511], [7.753, 3.112, 7.136], [0.079, 4.051, 4.768], [5.975, 0.633, 6.604], [0.093, 9.041, 5.525], [8.877, 8.341, 7.254], [2.165, 9.477, 7.416], [4.557, 3.411, 7.98], [0.618, 7.705, 1.649], [5.491, 3.663, 5.086], [10.28, 6.661, 4.101], [5.455, 5.556, 10.354], [4.926, 6.191, 4.654], [3.323, 8.701, 5.056], [2.753, 4.515, 5.801], [2.479, 6.152, 3.575], [10.377, 2.724, 7.8], [4.447, 0.224, 9.02], [8.879, 0.364, 6.53], [7.971, 4.97, 4.595], [1.944, 4.405, 8.808], [1.532, 6.807, 7.048], [6.965, 2.987, 10.329], [3.271, 0.872, 1.895], [3.58, 0.636, 5.574], [3.895, 3.272, 0.187], [6.751, 6.114, 7.005], [7.628, 0.259, 9.348], [0.748, 1.177, 5.662], [10.533, 1.862, 2.647]], "Zn": [[5.304, 3.678, 9.722], [9.051, 0.744, 3.182], [0.384, 5.551, 8.574], [8.908, 9.44, 5.648]]}}, "structure_relaxed_by_dft": {"cubic_cell_side_angstrom": 10.768, "positions_angstrom": {"Ga": [[1.997, 10.289, 1.761], [9.106, 5.451, 3.116], [4.792, 10.643, 2.31], [4.012, 2.681, 1.904], [5.961, 6.42, 8.766], [2.516, 4.382, 10.625], [10.496, 0.951, 7.182], [8.429, 6.586, 7.512], [1.448, 7.894, 10.747], [3.9, 4.558, 4.242], [3.304, 4.676, 7.494], [6.29, 5.251, 5.476], [1.316, 6.026, 2.155], [4.916, 10.101, 5.431], [7.463, 1.526, 6.229], [0.816, 2.621, 9.267]], "In": [[9.255, 6.658, 10.723], [1.04, 5.812, 5.29], [4.66, 8.218, 0.225], [6.457, 5.447, 1.346], [7.512, 8.922, 1.865], [10.075, 3.183, 1.115], [4.001, 1.536, 7.354], [6.205, 9.936, 8.328], [8.585, 3.294, 9.068], [2.404, 10.428, 9.246], [9.506, 10.522, 10.284], [6.752, 1.085, 0.292], [0.22, 8.463, 7.574], [1.135, 2.415, 4.036], [9.268, 3.815, 5.945], [3.478, 7.861, 7.032], [1.841, 10.191, 5.327], [10.548, 8.554, 3.42], [6.725, 3.102, 3.415], [4.18, 7.687, 3.441]], "O": [[5.824, 9.981, 0.883], [8.058, 1.945, 4.497], [4.221, 6.197, 7.958], [10.708, 10.4, 8.502], [8.228, 6.654, 1.879], [8.1, 4.011, 2.045], [9.881, 1.883, 10.178], [9.904, 4.66, 10.065], [2.864, 3.264, 3.271], [2.962, 8.388, 9.81], [1.107, 9.991, 0.168], [1.076, 10.18, 3.301], [5.337, 8.865, 6.749], [2.013, 1.521, 8.388], [5.541, 9.735, 3.726], [0.175, 7.331, 9.479], [8.855, 8.683, 0.255], [8.66, 9.489, 3.654], [2.297, 6.06, 0.555], [10.622, 4.954, 2.068], [8.344, 0.305, 1.407], [7.858, 6.118, 9.232], [3.416, 9.002, 1.888], [5.668, 7.394, 1.895], [5.668, 1.657, 2.162], [1.273, 3.081, 0.256], [9.859, 5.515, 7.062], [5.931, 8.163, 9.385], [5.119, 4.296, 2.508], [7.704, 3.14, 7.137], [0.062, 4.041, 4.716], [5.943, 0.629, 6.574], [0.076, 9.012, 5.522], [8.833, 8.328, 7.277], [2.174, 9.471, 7.386], [4.563, 3.404, 7.932], [0.575, 7.68, 1.634], [5.456, 3.618, 5.081], [10.243, 6.64, 4.101], [5.395, 5.559, 10.341], [4.901, 6.172, 4.676], [3.315, 8.683, 5.031], [2.712, 4.472, 5.779], [2.469, 6.146, 3.577], [10.34, 2.751, 7.757], [4.454, 0.242, 8.985], [8.841, 0.365, 6.551], [7.94, 4.945, 4.59], [1.941, 4.388, 8.796], [1.536, 6.785, 7.042], [6.962, 3.014, 10.325], [3.258, 0.869, 1.892], [3.567, 0.655, 5.5], [3.91, 3.242, 0.165], [6.733, 6.106, 6.996], [7.613, 0.279, 9.32], [0.736, 1.178, 5.65], [10.517, 1.837, 2.642]], "Zn": [[5.305, 3.671, 9.668], [9.029, 0.738, 3.191], [0.395, 5.553, 8.547], [8.856, 9.413, 5.656]]}}, "run_times": ["melt and quench on the learned potential PET-MAD-S 1.6 (with VASP's single points, to correct its pressure), 6 runs (98 atoms): 1,984 to 4,363 s each on 16 vCPUs (AMD EPYC, Intel Xeon).", "r²SCAN+rVV10 relaxation in VASP, 6 runs (98 atoms): 1,064 to 22,163 s each on 16 vCPUs (AMD EPYC, Intel Xeon).", "r²SCAN response to a field in VASP, 4 runs (98 atoms): 1,553 to 2,670 s each on 16 vCPUs (AMD EPYC, Intel Xeon).", "r²SCAN+rVV10 force constants in VASP, 4 runs (98 atoms): 1,607 to 2,796 s each on 16 vCPUs (AMD EPYC, Intel Xeon).", "r²SCAN+rVV10 elastic constants in VASP, 6 runs (98 atoms): 1,261 to 4,406 s each on 16 vCPUs (AMD EPYC, Intel Xeon).", "HSE06 levels in VASP, 4 runs (98 atoms): 394 to 785 s each on 16 vCPUs (AMD EPYC, Intel Xeon).", "r²SCAN optical spectrum in VASP, 4 runs (98 atoms): 1,133 to 3,589 s each on 16 vCPUs (AMD EPYC, Intel Xeon)."]}